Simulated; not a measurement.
{"formula": "Y3Ga4Al4", "space_group": "Immm", "property": "Bader charges", "method": {"name": "r²SCAN, with Bader's analysis of the density", "program": "our DFT code", "known_error": "In our tests on over 100 crystals, our DFT code's and VASP's mean charges of an element differed by 0.01 e in the median, and by about 0.3 e at most, in perchlorates, where our DFT code's match a calculation with all the electrons."}, "notes": ["Sites are numbered by element in the order of the structure's list, and are given only where an element's atoms differ by 0.05 e or more.", "A Bader charge is not an oxidation state: in a salt it's usually smaller, and in an alloy it also counts how the atoms share the space.", "Our own script averages the atoms' charges, and gives any maximum of the density on a bond between two like atoms of a non-metal or metalloid to those atoms.", "Electrons between the atoms, as in an electride, count as an atom's unless the density has a maximum there."], "structure": {"cell": {"a": 4.2, "b": 7.081, "c": 14.69}, "sites": [["Y", "2a", 0, 0, 0], ["Y", "4j", 0.5, 0, 0.3736], ["Ga", "4h", 0, 0.1773, 0.5], ["Ga", "4i", 0, 0, 0.2197], ["Al", "8l", 0, 0.3161, 0.3436]], "relaxed_in": "r²SCAN", "starting_structure": "a calculated one from the Alexandria database"}, "values": {"mean_charges_e": {"Y": 1.54, "Ga": -1.73, "Al": 0.58}, "charges_of_unlike_sites_e": {"Y1": 1.59, "Y2": 1.51}, "mean_basin_volumes_Å3": {"Y": 16.7, "Ga": 26.9, "Al": 15.3}}, "ground_state": {"method": "r²SCAN", "program": "our DFT code", "energy_above_hull_meV_per_atom": 85, "magnetic_order": "none"}, "run_times": {"this_property": ["Our DFT code, r²SCAN single point with Bader charges (11 atoms, 432 k-points): 42 s on 4 vCPUs (Intel Xeon)."]}}